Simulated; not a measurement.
{"formula": "YGaF6", "space_group": "C2/m", "property": "electric field gradients and quadrupole couplings", "method": {"name": "r²SCAN+rVV10", "program": "dft", "known_error": "In our tests on 74 crystals, 83 quadrupole couplings of various elements lay typically 10% from the measured ones, and within 25% four times in five, though small ones can be far off."}, "notes": ["The gradients are for atoms at rest. Vzz is the tensor's principal value of largest size. A coupling is the size of eQVzz/h, for the isotope's tabulated quadrupole moment Q (Stone, IAEA, INDC(NDS)-0833, 2021). A site's number counts its element's sites in the structure's order.", "The remaining notes are on the crystal's structure and ground state.", "The gap of a halide in r²SCAN+rVV10 is typically 25 to 35% too narrow, by our tests."], "caution": "The crystal's structure or ground state is in some doubt; see the notes after the results.", "values": {"sites": {"Y": {"Vzz_1e21_V_per_m2": 13.0, "asymmetry": 0.58}, "Ga": {"Vzz_1e21_V_per_m2": 2.99, "asymmetry": 0.19, "Vzz_axis": "along b", "isotope": "69Ga", "quadrupole_coupling_size_MHz": 12.4, "highest_NQR_line_MHz": 6.21}, "F1": {"Vzz_1e21_V_per_m2": 10.8, "asymmetry": 0.17}, "F2": {"Vzz_1e21_V_per_m2": 7.71, "asymmetry": 0.59}}}, "structure": {"cell": {"a": 5.285, "b": 7.758, "c": 4.99, "beta": 101.28}, "sites": [["Y", "2a", 0, 0, 0], ["Ga", "2d", 0, 0.5, 0.5], ["F", "4i", 0.2274, 0, 0.6871], ["F", "8j", 0.1848, 0.3395, 0.7541]], "relaxed_in": "r²SCAN+rVV10", "starting_structure": "a calculated one from the Alexandria database"}, "ground_state": {"method": "r²SCAN+rVV10", "program": "dft", "energy_above_hull_meV_per_atom": 119, "magnetic_order": "none"}, "notes_on_the_results": {"notes": ["By Löwdin's projections, Ga's p orbital along the axis of Vzz holds 0.35 electrons, and the two across it 0.38 each on average. These counts move charge from anions to cations, so they compare only between sites with like neighbours, and to about 0.03 electron. In our tests an imbalance of under 0.2 electron followed the gradient poorly.", "The remaining notes are on the crystal's structure and ground state.", "Another structure of this formula, one from Alexandria in space group Fm-3m, lies 41 meV per atom below the crystal."]}, "run_times": {"this_property": ["r²SCAN+rVV10 single point with electric field gradients (8 atoms, 392 k-points): 22 s on 4 vCPUs (Intel Xeon).", "r²SCAN+rVV10 single point (8 atoms, 392 k-points): 27 s on 4 vCPUs (Intel Xeon).", "Together these used 3.3 vCPU-minutes."]}}